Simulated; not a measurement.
{"material": "amorphous Ta₀.₉Si₀.₁O₂.₄₅ on monolayer MoTe₂", "family": "amorphous insulators on monolayer channels", "design": {"channel": "MoTe2", "host": "Ta", "guest": "Si", "share": 0.1, "nitrogen": 0}, "what": "one periodic stack of amorphous Ta₀.₉Si₀.₁O₂.₄₅ and monolayer MoTe₂, with two interfaces", "formula": "Mo12Ta36H8O102Si4Te24", "method": "A stack is periodic, with one perfect trigonal prismatic sheet of 12 formula units between the two faces of a film of the insulator. The film was melted and quenched alone by the learned potential PET-MAD, with every mass set to 25 u, and four hydrogens on each face, which extra anions balance (two H₂O in an oxide). Restraints kept it within 21 Å, the anions apart, and each hydrogen on an anion near its face. That potential, with D3's dispersion, laid the sheet on the film and set the stack's height. Then r²SCAN+rVV10 relaxed its atoms for up to about eight steps at Γ, and r²SCAN at one other k-point lined up the sheet and the film's middle by the potentials at their atoms. The insulator's edges are medians over 6 cells of the glass alone, which PET-MAD quenched and r²SCAN relaxed. They are from PBE0 with 1/ε∞ of exact exchange, in one snapshot of PET-MAD's zero-point and 300 K vibrations. The sheet is cut from the 2H crystal, as r²SCAN+rVV10 relaxes that. Its edges are the free sheet's in HSE06, each moved as spin–orbit coupling moves r²SCAN's. The code is our DFT code, but for the crystal, the spin–orbit shifts and the glass's ε∞, which are VASP's.", "check_against_measurements": {"summary": "This method failed its check, against 20 barriers for holes by photoemission on MoS₂ and WS₂ of one or more layers. A change of insulator was 1.31 eV off (root mean square), where 0.5 was allowed and predicting no change gives 1.28. The values were 1.0 eV off, and the worst, one each of TiO₂ and ZnO, 2.5 eV. Three changes of channel on silica were 0.95 eV off, against 0.57. Six conduction edges by internal photoemission were from 0.4 eV too low to 1.4 eV too high. These figures are from before hydrogen was tethered to the anions in the melt. The channel's gap, which the barrier for electrons subtracts, is unchecked, as are the density, the permittivity and the bonds.", "properties": {}}, "caveats": ["The barriers rest on the dipoles of the film's faces, which the potential and the assumed amount of hydrogen set, and the standard errors leave that out. The potential feels no long-range field, and nothing keeps a film unpolarised. So a stack's barriers are for the film's middle, between faces whose own can differ by 2 eV. An insulator that is grown on a sheet may meet it quite differently, and its screening of the sheet's gap isn't included.", "A stack has a gap if r²SCAN gives it over 0.3 eV at its one k-point. The others are averaged in, and the mean is unsound if they are the majority.", "By our own rule, a cell is partly crystallised if its cations' strongest Bragg peak is over half a perfect crystal's. Glassy ones have 0.15 to 0.4 of it, and some lie between.", "The hybrid's gaps of these glasses can miss those of real films by about 2 eV either way. Silica's is 9.9 eV against a measured 8.9 (Afanas'ev and Stesmans, 2000).", "The quick quench leaves defects in some films, such as molecules of water, or silicon with under four anions."], "this_stack": {"electron_barrier_ev": 0.662, "hole_barrier_ev": 3.753, "r2scan_gap_at_one_k_point_ev": 1.368}, "mean_of_all_stacks": {"electron_barrier_ev": 0.47, "hole_barrier_ev": 3.946, "percent_with_a_gap": 93.75}, "partly_crystallised": false, "strongest_bragg_peak_of_the_cations": 0.195, "closest_pair_across_without_hydrogen": {"atoms": "Te–O", "angstrom": 3.12}, "hydrogens_on_no_anion": 0, "oxygens_with_two_or_more_hydrogens": 1, "silicons_with_under_four_anions": 0, "quench_ps": 13.8, "structure_from_learned_potential": {"lattice_angstrom": [[12.271, 0.0, 0.0], [-6.135, 10.627, 0.0], [0.0, 0.0, 26.686]], "sites_fractional": [["Mo", 0.1621, 0.68, 0.061], ["Te", 0.8269, 0.3453, 0.9943], ["Te", 0.8293, 0.346, 0.1289], ["Mo", 0.3286, 0.0127, 0.0624], ["Te", 0.9944, 0.6788, 0.9944], ["Te", 0.9958, 0.6789, 0.1293], ["Mo", 0.1617, 0.179, 0.062], ["Te", 0.8304, 0.8452, 0.9955], ["Te", 0.8275, 0.8458, 0.129], ["Mo", 0.3284, 0.5124, 0.0614], ["Te", 0.9951, 0.1778, 0.9944], ["Te", 0.9937, 0.1788, 0.1283], ["Mo", 0.4952, 0.8461, 0.0611], ["Te", 0.1625, 0.5127, 0.9937], ["Te", 0.1609, 0.5133, 0.1277], ["Mo", 0.4946, 0.3453, 0.0622], ["Te", 0.1617, 0.0115, 0.9953], ["Te", 0.1618, 0.0129, 0.1299], ["Mo", 0.6613, 0.6785, 0.0614], ["Te", 0.3288, 0.3451, 0.9944], ["Te", 0.3279, 0.3462, 0.1292], ["Mo", 0.8276, 0.0122, 0.0615], ["Te", 0.4945, 0.6784, 0.9939], ["Te", 0.4962, 0.6806, 0.1279], ["Mo", 0.6613, 0.1791, 0.0621], ["Te", 0.3288, 0.847, 0.994], ["Te", 0.3283, 0.8451, 0.1291], ["Mo", 0.8281, 0.5125, 0.0619], ["Te", 0.4944, 0.1787, 0.9947], ["Te", 0.4946, 0.1788, 0.1298], ["Mo", 0.9958, 0.8458, 0.0626], ["Te", 0.6606, 0.5109, 0.9945], ["Te", 0.6616, 0.5128, 0.1292], ["Mo", 0.9948, 0.3458, 0.0612], ["Te", 0.6614, 0.0132, 0.9942], ["Te", 0.6614, 0.0118, 0.1288], ["Ta", 0.6662, 0.4855, 0.3295], ["O", 0.1265, 0.9517, 0.5144], ["Ta", 0.5842, 0.8623, 0.6899], ["O", 0.2776, 0.5065, 0.6452], ["O", 0.8131, 0.0024, 0.3645], ["O", 0.067, 0.0447, 0.6617], ["O", 0.0291, 0.9812, 0.8349], ["O", 0.4317, 0.806, 0.4166], ["O", 0.499, 0.9558, 0.7259], ["Ta", 0.3394, 0.6453, 0.7734], ["O", 0.6656, 0.8419, 0.8959], ["Ta", 0.6546, 0.2478, 0.4066], ["O", 0.3342, 0.9384, 0.5538], ["O", 0.5574, 0.1306, 0.3583], ["O", 0.4917, 0.071, 0.6326], ["O", 0.4219, 0.5276, 0.7632], ["O", 0.4749, 0.168, 0.523], ["Ta", 0.1579, 0.8493, 0.4088], ["O", 0.2821, 0.3788, 0.4082], ["Ta", 0.9456, 0.548, 0.3508], ["Ta", 0.2372, 0.1224, 0.6803], ["O", 0.9167, 0.2124, 0.5091], ["O", 0.6851, 0.2621, 0.6836], ["O", 0.054, 0.7325, 0.4614], ["Ta", 0.6768, 0.1654, 0.6252], ["O", 0.7279, 0.6134, 0.3726], ["O", 0.1104, 0.9687, 0.4155], ["O", 0.5814, 0.9739, 0.8308], ["O", 0.2137, 0.3017, 0.8653], ["O", 0.8493, 0.8485, 0.4356], ["Ta", 0.4656, 0.9518, 0.3832], ["O", 0.3818, 0.5874, 0.506], ["O", 0.829, 0.5331, 0.6232], ["Ta", 0.5093, 0.0338, 0.7845], ["Ta", 0.1444, 0.0967, 0.4811], ["Ta", 0.4273, 0.3723, 0.4258], ["Ta", 0.1108, 0.3376, 0.8331], ["Ta", 0.3219, 0.9596, 0.631], ["O", 0.2721, 0.7482, 0.7912], ["Ta", 0.5781, 0.34, 0.5237], ["O", 0.2312, 0.5845, 0.4237], ["Ta", 0.5459, 0.5366, 0.8027], ["O", 0.6058, 0.2067, 0.7768], ["O", 0.1004, 0.6003, 0.6248], ["Ta", 0.9033, 0.5603, 0.4882], ["O", 0.5707, 0.5102, 0.2802], ["Ta", 0.4963, 0.5684, 0.5526], ["Ta", 0.9909, 0.6774, 0.6286], ["O", 0.3474, 0.5498, 0.2232], ["O", 0.4167, 0.2115, 0.7153], ["O", 0.0977, 0.8245, 0.7963], ["O", 0.9868, 0.6661, 0.5476], ["O", 0.2515, 0.0683, 0.8739], ["O", 0.5588, 0.9267, 0.3321], ["O", 0.5249, 0.5476, 0.4242], ["O", 0.5064, 0.3665, 0.364], ["O", 0.6433, 0.7691, 0.3861], ["O", 0.3041, 0.9146, 0.3626], ["Ta", 0.5839, 0.3103, 0.7242], ["O", 0.9069, 0.521, 0.4178], ["O", 0.7951, 0.2546, 0.4377], ["Ta", 0.4203, 0.5324, 0.2823], ["O", 0.4658, 0.7236, 0.8209], ["Si", 0.6782, 0.4484, 0.6194], ["O", 0.8181, 0.9907, 0.8186], ["O", 0.792, 0.8909, 0.2775], ["O", 0.7869, 0.6154, 0.4688], ["O", 0.2182, 0.6937, 0.5192], ["Ta", 0.4926, 0.0146, 0.5157], ["Si", 0.9311, 0.3156, 0.4677], ["Ta", 0.9653, 0.1838, 0.5728], ["Ta", 0.8904, 0.9164, 0.6536], ["O", 0.6063, 0.4363, 0.7744], ["O", 0.6497, 0.8725, 0.7512], ["O", 0.3526, 0.0132, 0.8005], ["O", 0.8366, 0.5507, 0.2982], ["O", 0.1161, 0.3511, 0.2266], ["Si", 0.2555, 0.3733, 0.6235], ["O", 0.6306, 0.6889, 0.505], ["Ta", 0.3417, 0.6982, 0.4764], ["O", 0.2802, 0.8901, 0.4609], ["O", 0.9705, 0.8455, 0.2414], ["Ta", 0.9374, 0.982, 0.3933], ["O", 0.9913, 0.9432, 0.3319], ["Ta", 0.9655, 0.0354, 0.784], ["O", 0.0225, 0.692, 0.698], ["O", 0.2515, 0.9911, 0.2488], ["Ta", 0.6909, 0.6829, 0.4418], ["Ta", 0.1604, 0.8164, 0.5264], ["Ta", 0.1897, 0.9956, 0.8091], ["O", 0.6674, 0.0221, 0.6566], ["O", 0.0361, 0.3405, 0.4263], ["O", 0.7517, 0.4144, 0.5108], ["O", 0.2689, 0.2901, 0.6673], ["O", 0.3473, 0.8104, 0.6388], ["O", 0.0318, 0.1171, 0.4366], ["O", 0.479, 0.409, 0.4992], ["O", 0.8888, 0.0181, 0.5987], ["O", 0.5104, 0.6719, 0.6006], ["O", 0.8505, 0.225, 0.6064], ["O", 0.0963, 0.2883, 0.3334], ["O", 0.6388, 0.3107, 0.594], ["O", 0.9915, 0.5554, 0.7944], ["Ta", 0.2504, 0.6389, 0.6563], ["Ta", 0.6602, 0.8509, 0.3277], ["O", 0.1427, 0.8304, 0.6016], ["O", 0.2915, 0.1014, 0.6176], ["O", 0.4701, 0.4638, 0.864], ["O", 0.6175, 0.437, 0.6735], ["O", 0.5713, 0.3104, 0.446], ["O", 0.7362, 0.3755, 0.3575], ["O", 0.912, 0.7867, 0.6321], ["O", 0.3163, 0.3427, 0.2743], ["O", 0.0305, 0.2136, 0.7824], ["Si", 0.9419, 0.9404, 0.2749], ["O", 0.1625, 0.0856, 0.7571], ["O", 0.7096, 0.8322, 0.6618], ["O", 0.3145, 0.5281, 0.332], ["O", 0.0536, 0.4869, 0.3415], ["O", 0.0963, 0.159, 0.5341], ["O", 0.6142, 0.492, 0.5753], ["O", 0.2525, 0.9655, 0.6936], ["Ta", 0.1718, 0.4391, 0.3821], ["O", 0.8999, 0.9352, 0.7272], ["O", 0.0566, 0.722, 0.3592], ["O", 0.0291, 0.0816, 0.2525], ["O", 0.3037, 0.2025, 0.4573], ["O", 0.4202, 0.7097, 0.707], ["O", 0.2109, 0.4978, 0.8069], ["Ta", 0.0997, 0.6864, 0.7619], ["O", 0.107, 0.3052, 0.6068], ["O", 0.3553, 0.4098, 0.5793], ["O", 0.542, 0.7096, 0.2894], ["O", 0.5429, 0.0592, 0.4449], ["O", 0.1811, 0.6005, 0.7208], ["O", 0.9706, 0.4471, 0.496], ["O", 0.6696, 0.704, 0.8129], ["O", 0.6334, 0.0913, 0.555], ["O", 0.4713, 0.8519, 0.5092], ["Ta", 0.6445, 0.854, 0.8265], ["Ta", 0.1394, 0.2574, 0.2712], ["O", 0.9904, 0.3274, 0.8797], ["H", 0.928, 0.759, 0.2526], ["H", 0.2576, 0.4824, 0.2192], ["H", 0.2769, 0.9766, 0.2811], ["H", 0.1621, 0.9322, 0.2471], ["H", 0.7347, 0.8448, 0.9144], ["H", 0.9711, 0.2869, 0.9121], ["H", 0.1998, 0.0923, 0.8927], ["H", 0.3804, 0.4012, 0.8687]]}, "structure_after_r2scan": {"lattice_angstrom": [[12.271, 0.0, 0.0], [-6.135, 10.627, 0.0], [0.0, 0.0, 26.686]], "sites_fractional": [["Mo", 0.1514, 0.6895, 0.0613], ["Te", 0.8187, 0.3572, 0.9945], ["Te", 0.8183, 0.3564, 0.1287], ["Mo", 0.3193, 0.0262, 0.0612], ["Te", 0.9852, 0.69, 0.9942], ["Te", 0.9854, 0.6888, 0.1294], ["Mo", 0.1506, 0.1886, 0.0621], ["Te", 0.8209, 0.8558, 0.9971], ["Te", 0.8174, 0.8565, 0.1282], ["Mo", 0.3183, 0.5246, 0.0623], ["Te", 0.9859, 0.1905, 0.9945], ["Te", 0.9826, 0.1894, 0.1291], ["Mo", 0.4866, 0.858, 0.0607], ["Te", 0.1525, 0.5235, 0.994], ["Te", 0.151, 0.5241, 0.1292], ["Mo", 0.4869, 0.3565, 0.0615], ["Te", 0.1519, 0.0239, 0.9943], ["Te", 0.1541, 0.0247, 0.1298], ["Mo", 0.6492, 0.6868, 0.0613], ["Te", 0.3184, 0.3568, 0.9952], ["Te", 0.3193, 0.3556, 0.1286], ["Mo", 0.8173, 0.0251, 0.0611], ["Te", 0.4833, 0.6886, 0.9939], ["Te", 0.4871, 0.6931, 0.1285], ["Mo", 0.6507, 0.1888, 0.0614], ["Te", 0.3182, 0.8578, 0.9939], ["Te", 0.3197, 0.8585, 0.128], ["Mo", 0.8178, 0.5242, 0.0617], ["Te", 0.486, 0.1909, 0.9934], ["Te", 0.4856, 0.1902, 0.1292], ["Mo", 0.9892, 0.8573, 0.0625], ["Te", 0.6517, 0.5225, 0.9935], ["Te", 0.6513, 0.523, 0.1296], ["Mo", 0.9864, 0.3574, 0.0616], ["Te", 0.6513, 0.0243, 0.9931], ["Te", 0.6516, 0.0231, 0.1291], ["Ta", 0.6723, 0.4885, 0.329], ["O", 0.1321, 0.9485, 0.5143], ["Ta", 0.584, 0.8521, 0.6866], ["O", 0.2744, 0.4934, 0.648], ["O", 0.8142, 0.0005, 0.3664], ["O", 0.0702, 0.036, 0.6586], ["O", 0.0258, 0.9767, 0.8318], ["O", 0.4318, 0.803, 0.4158], ["O", 0.4949, 0.9434, 0.7222], ["Ta", 0.341, 0.6359, 0.7716], ["O", 0.6673, 0.8378, 0.8934], ["Ta", 0.6565, 0.2471, 0.4069], ["O", 0.339, 0.9338, 0.5528], ["O", 0.5562, 0.1311, 0.3592], ["O", 0.4975, 0.0661, 0.6311], ["O", 0.4232, 0.5184, 0.7603], ["O", 0.4814, 0.1643, 0.5229], ["Ta", 0.1613, 0.8467, 0.4077], ["O", 0.2859, 0.3762, 0.4103], ["Ta", 0.9492, 0.5413, 0.3507], ["Ta", 0.2385, 0.1128, 0.6792], ["O", 0.9183, 0.207, 0.5088], ["O", 0.6912, 0.2574, 0.6832], ["O", 0.0577, 0.7302, 0.4615], ["Ta", 0.6837, 0.1615, 0.6255], ["O", 0.7302, 0.6171, 0.3723], ["O", 0.1144, 0.9668, 0.4159], ["O", 0.5744, 0.9575, 0.8268], ["O", 0.2038, 0.2932, 0.8653], ["O", 0.8535, 0.8502, 0.4384], ["Ta", 0.4677, 0.9507, 0.3833], ["O", 0.3856, 0.5842, 0.5063], ["O", 0.8332, 0.5278, 0.6236], ["Ta", 0.5017, 0.0177, 0.7816], ["Ta", 0.1499, 0.0934, 0.48], ["Ta", 0.4333, 0.3728, 0.4267], ["Ta", 0.1054, 0.3327, 0.8319], ["Ta", 0.3277, 0.9542, 0.63], ["O", 0.2822, 0.7482, 0.7885], ["Ta", 0.5813, 0.3371, 0.5248], ["O", 0.2346, 0.578, 0.4238], ["Ta", 0.5438, 0.5269, 0.8017], ["O", 0.6039, 0.1907, 0.7746], ["O", 0.1055, 0.5958, 0.624], ["Ta", 0.9087, 0.5584, 0.4877], ["O", 0.5781, 0.5121, 0.2798], ["Ta", 0.4981, 0.5651, 0.5533], ["Ta", 0.9963, 0.6718, 0.6283], ["O", 0.3488, 0.544, 0.225], ["O", 0.4193, 0.2031, 0.7138], ["O", 0.1022, 0.8214, 0.798], ["O", 0.991, 0.6638, 0.5477], ["O", 0.2554, 0.0802, 0.8708], ["O", 0.563, 0.9287, 0.3327], ["O", 0.5297, 0.5472, 0.4256], ["O", 0.5143, 0.3701, 0.365], ["O", 0.6443, 0.7717, 0.3912], ["O", 0.3071, 0.9151, 0.3622], ["Ta", 0.5855, 0.3011, 0.725], ["O", 0.9155, 0.5181, 0.4183], ["O", 0.7954, 0.2515, 0.4388], ["Ta", 0.4204, 0.5241, 0.283], ["O", 0.4644, 0.7092, 0.8202], ["Si", 0.6818, 0.4432, 0.6204], ["O", 0.814, 0.9838, 0.8147], ["O", 0.7864, 0.8784, 0.2803], ["O", 0.793, 0.6142, 0.4675], ["O", 0.2221, 0.6902, 0.5187], ["Ta", 0.4991, 0.011, 0.5158], ["Si", 0.932, 0.3116, 0.468], ["Ta", 0.9683, 0.1769, 0.5716], ["Ta", 0.8913, 0.9083, 0.651], ["O", 0.6043, 0.4243, 0.7752], ["O", 0.6463, 0.8597, 0.7481], ["O", 0.349, 0.0066, 0.7982], ["O", 0.8419, 0.5483, 0.2988], ["O", 0.1231, 0.3413, 0.2315], ["Si", 0.2567, 0.3647, 0.6239], ["O", 0.6362, 0.6841, 0.5074], ["Ta", 0.344, 0.6934, 0.4753], ["O", 0.283, 0.8855, 0.4602], ["O", 0.9708, 0.8423, 0.2421], ["Ta", 0.9393, 0.9811, 0.3941], ["O", 0.9856, 0.9317, 0.3338], ["Ta", 0.963, 0.0316, 0.7813], ["O", 0.0279, 0.6904, 0.6975], ["O", 0.2332, 0.0865, 0.2733], ["Ta", 0.6965, 0.6838, 0.443], ["Ta", 0.1642, 0.813, 0.5259], ["Ta", 0.1899, 0.9954, 0.8092], ["O", 0.673, 0.0168, 0.6563], ["O", 0.0365, 0.3369, 0.4265], ["O", 0.7534, 0.4145, 0.5102], ["O", 0.2714, 0.2811, 0.6671], ["O", 0.3545, 0.8057, 0.6367], ["O", 0.0399, 0.1183, 0.436], ["O", 0.4838, 0.4086, 0.5004], ["O", 0.8878, 0.0107, 0.5969], ["O", 0.5036, 0.6667, 0.6012], ["O", 0.8559, 0.2215, 0.6066], ["O", 0.1046, 0.2773, 0.3357], ["O", 0.6437, 0.3069, 0.5939], ["O", 0.0039, 0.5553, 0.7941], ["Ta", 0.2574, 0.6335, 0.6546], ["Ta", 0.6589, 0.8458, 0.3304], ["O", 0.1487, 0.8255, 0.6015], ["O", 0.2967, 0.0947, 0.6166], ["O", 0.4641, 0.4544, 0.862], ["O", 0.6212, 0.4299, 0.6746], ["O", 0.5723, 0.3076, 0.4466], ["O", 0.743, 0.3778, 0.3595], ["O", 0.916, 0.7799, 0.6303], ["O", 0.3254, 0.3391, 0.2773], ["O", 0.0282, 0.2083, 0.7806], ["Si", 0.9373, 0.9316, 0.2764], ["O", 0.1648, 0.0801, 0.7545], ["O", 0.7107, 0.8225, 0.6587], ["O", 0.3119, 0.5203, 0.3323], ["O", 0.0558, 0.4788, 0.341], ["O", 0.0969, 0.151, 0.5336], ["O", 0.616, 0.4881, 0.5773], ["O", 0.2553, 0.957, 0.6924], ["Ta", 0.1736, 0.4309, 0.3815], ["O", 0.9003, 0.933, 0.7237], ["O", 0.0615, 0.7156, 0.3597], ["O", 0.0171, 0.0734, 0.2548], ["O", 0.3101, 0.2013, 0.4583], ["O", 0.4214, 0.6988, 0.7047], ["O", 0.2106, 0.4918, 0.8039], ["Ta", 0.1082, 0.6886, 0.7617], ["O", 0.1092, 0.2958, 0.6066], ["O", 0.3572, 0.4058, 0.5795], ["O", 0.5396, 0.7028, 0.2954], ["O", 0.5475, 0.0559, 0.4451], ["O", 0.1859, 0.6015, 0.7184], ["O", 0.9706, 0.4415, 0.4977], ["O", 0.6689, 0.6954, 0.8109], ["O", 0.6408, 0.0869, 0.5546], ["O", 0.4756, 0.8477, 0.5085], ["Ta", 0.644, 0.8427, 0.8252], ["Ta", 0.1466, 0.2437, 0.2732], ["O", 0.982, 0.3245, 0.8754], ["H", 0.9336, 0.7551, 0.2519], ["H", 0.2579, 0.4772, 0.2215], ["H", 0.2995, 0.0783, 0.2901], ["H", 0.1862, 0.0067, 0.2547], ["H", 0.7285, 0.8451, 0.9185], ["H", 0.9635, 0.2924, 0.9094], ["H", 0.2194, 0.1254, 0.8871], ["H", 0.3747, 0.3957, 0.8689]]}, "definitions": "The barrier for holes is the channel's valence edge less the insulator's, and that for electrons is the insulator's conduction edge less the channel's. By our own rule, the glass's valence edge passes over one filled level for every 20 anions, which in oxides usually puts it 0.2 to 0.7 eV under the highest, and with nitrogen can put it further. Its conduction edge passes over up to as many empty levels that are spread over fewer than ten atoms.", "run_times": ["r²SCAN and HSE06 on the channel in our DFT code, 2 runs (3 to 12 atoms): 17 to 235 s each on 16 vCPUs (AMD EPYC, Intel Xeon).", "melt, quench and vibrations of the glass with PET-MAD, 6 runs (100 atoms): 1,555 to 1,980 s each on 4 vCPUs (AMD EPYC).", "r²SCAN relaxation of the glass in our DFT code, 6 runs (100 atoms): 198 to 371 s each on 16 vCPUs (AMD EPYC, Intel Xeon).", "levels of the glass in our DFT code, once with HSE06 and twice with dielectric-dependent PBE0, 6 runs (100 atoms): 230 to 503 s each on 16 vCPUs (AMD EPYC, Intel Xeon).", "melt and quench of the film with PET-MAD, 16 runs (150 atoms): 1,159 to 2,894 s each on 4 vCPUs (AMD EPYC, Intel Xeon).", "relaxation of the sheet on the film with PET-MAD and D3, 16 runs (186 atoms): 396 to 979 s each on 4 vCPUs (AMD EPYC, Intel Xeon).", "r²SCAN+rVV10 relaxation of the stack in our DFT code, 16 runs (186 atoms): 117 to 529 s each on 16 vCPUs (AMD EPYC, Intel Xeon)."]}